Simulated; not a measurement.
{"material": "amorphous SiO₂/largely crystalline HfO₂ with an oxide layer of 75% La and 25% B", "family": "dipole layers between amorphous silica and largely crystalline hafnia", "design": {"dopant": "B", "codopant": "La", "share": 75}, "added_cations_1e14_per_cm2": {"B": 1.81, "La": 5.44}, "method": "Learned potentials made this structure. NEP89 quenched the two films, and PET-MAD relaxed them, and then, with every mass set to 25 u, melted the middle of the stack at 5000 K, held it at 3200 K for 4.5 ps, cooled it to 1400 K in 9 ps and then to 100 K, and relaxed it. r²SCAN at 500 eV (PAW, Γ point, dipole correction) then relaxed it for up to 12 steps, towards 0.12 eV/Å. Atoms tagged 0 stayed where the potentials put them, and those tagged 2 moved as one body. The undoped stacks' and crystalline oxides' values were calculated beforehand in the DFT code, with the same PAW files. A threshold shift is the vacuum step of a blank, which is the same stack with a layer of HfO₂, less this stack's.", "check_against_measurements": "This method missed its check: for six elements, differences between mean shifts were 0.32 V off, where 0.25 was allowed and predicting no change gives 0.44. That supports a large change's direction, and not its size. The other quantities are unchecked.", "limits": "There is no silicon channel, gate metal or fixed charge, and the layer was put at the interface by hand. The potentials have no explicit long-range electrostatics. PET-MAD's energies favour large dipoles more than r²SCAN's do, so it probably exaggerates differences between layers. The slab's free faces can set its gap. The melt's height is fixed by an assumed volume for each oxide, which the added thickness mostly repeats.", "note": "This is one small glass. Its step scatters from glass to glass by 0.6 to 1.2 V, depending on the layer, so only the mean of many is a prediction. A state's shares are as the DFT code divides it among the atoms, and another division would give other shares.", "zero_of_the_shifts": "The blank only adds HfO₂ to HfO₂, which should shift nothing, yet its vacuum step lies 0.26 ± 0.05 V from that of the stack with no layer, for an unknown cause. So the zero of these shifts is unsure by about that much, and those from the blank were mostly more negative than the measured ones.", "threshold_shift_of_all_cells_V": {"mean": -0.609, "standard_error": 0.068, "cells": 127, "mean_from_the_stack_with_no_layer": -0.345}, "r2SCAN": {"vacuum_step_hafnia_less_silica_eV": -1.205, "slab_gap_eV": 4.281, "highest_filled_state_shares": {"O": 0.94, "Si": 0.01, "Hf": 0.01, "La": 0.04, "B": 0.0}, "lowest_empty_state_shares": {"O": 0.41, "Si": 0.0, "Hf": 0.57, "La": 0.02, "B": 0.0}, "threshold_shift_V": -0.212, "largest_force_left_eV_per_angstrom": 0.081, "dopants": {"B": {"effective_coordination_number": 2.98, "oxygen_bond_angstrom": 1.378, "share_of_its_oxygens_on_Si": 0.6, "share_of_its_oxygens_on_Hf": 0.2}, "La": {"effective_coordination_number": 5.41, "oxygen_bond_angstrom": 2.417, "share_of_its_oxygens_on_Si": 0.37, "share_of_its_oxygens_on_Hf": 0.77}}, "Si_O_Si_bridges": 41, "oxygens_on_one_Si": 15, "O_O_bonds": 0}, "structure_from_the_learned_potentials": {"cell_angstrom": [10.5, 10.5, 30.0], "elements": "O O O O O O Si O O O O O Si Si O O Si O O Si O O Si Si O O O Si O Si Si O O O O O Si O O O Si O O Si Si Si O Si Si Si Si Si O O Si Si O O O O O Si O O Si O O O O O O O Hf O Hf Hf O Hf Hf Hf O Hf O O O O O O O Hf Hf O Hf Hf O O O O Hf O O O Hf O O O O Hf O O O O O Hf O O O Hf Hf Hf O Hf O O O Hf Hf O O O O O O O O O O Hf Hf O O O Hf O O La O O O O O O O B La La La La O O O O B La", "tags": "11011101000011110100001111110101011001101010001011111001111110011000000121112121222212212121211121221121211211122111211112222122112212222121112211111111111111111111", "positions_angstrom": [[7.911, 5.253, 12.33], [1.651, 4.029, 14.458], [5.738, 10.232, 6.607], [8.535, 7.921, 12.657], [1.849, 2.695, 12.469], [3.991, 1.315, 11.203], [6.43, 6.566, 7.835], [2.246, 5.648, 11.344], [1.25, 0.537, 7.72], [0.655, 1.933, 5.6], [3.642, 8.702, 7.045], [6.142, 5.999, 9.357], [3.472, 2.427, 12.279], [5.266, 7.002, 10.294], [10.066, 1.337, 9.391], [10.093, 10.341, 13.665], [0.728, 7.141, 8.236], [2.268, 2.006, 9.654], [9.621, 7.134, 5.69], [8.644, 1.46, 8.575], [10.139, 5.967, 7.994], [3.02, 0.403, 5.927], [5.746, 9.434, 11.758], [1.799, 7.917, 17.187], [8.517, 0.76, 12.134], [9.239, 3.019, 12.892], [10.374, 6.186, 12.116], [3.621, 5.283, 12.085], [0.461, 9.756, 5.495], [7.334, 1.514, 11.253], [0.999, 1.764, 8.757], [4.789, 6.291, 11.651], [2.16, 6.698, 7.584], [0.837, 7.288, 9.835], [6.79, 2.776, 12.173], [4.944, 6.432, 7.121], [1.363, 0.512, 6.104], [7.741, 2.131, 9.792], [3.018, 8.206, 16.145], [7.773, 0.113, 8.348], [3.275, 0.752, 9.856], [8.379, 9.39, 6.178], [4.053, 3.808, 11.658], [7.14, 9.61, 7.235], [4.124, 10.233, 6.985], [3.674, 7.267, 7.756], [0.77, 9.155, 16.822], [10.28, 2.947, 6.585], [1.136, 6.812, 11.337], [8.959, 6.398, 12.86], [2.617, 9.42, 11.811], [7.81, 3.763, 12.978], [9.041, 6.117, 14.475], [0.056, 8.493, 7.641], [9.87, 8.713, 6.188], [9.458, 1.444, 13.477], [2.308, 0.025, 12.883], [1.721, 8.102, 12.131], [3.511, 5.409, 13.72], [8.917, 4.81, 16.744], [1.321, 6.402, 17.066], [9.252, 5.818, 6.638], [8.962, 2.128, 7.123], [6.267, 0.301, 11.058], [7.989, 5.376, 15.481], [9.746, 4.379, 5.994], [3.961, 7.389, 9.351], [6.796, 8.162, 7.899], [7.65, 5.815, 7.043], [4.055, 0.388, 8.478], [0.745, 3.134, 7.9], [2.436, 9.925, 10.271], [5.2, 6.635, 22.975], [2.9, 3.621, 18.674], [8.897, 0.418, 19.406], [8.656, 5.453, 18.845], [5.199, 2.751, 24.449], [6.753, 7.74, 20.411], [3.449, 4.047, 24.079], [5.543, 0.084, 19.073], [1.7, 2.752, 24.451], [6.951, 9.298, 24.076], [10.45, 0.268, 22.69], [6.949, 2.798, 22.494], [2.019, 8.419, 18.826], [5.202, 8.004, 24.446], [5.199, 10.444, 24.501], [1.642, 1.968, 20.716], [3.447, 2.797, 22.494], [3.591, 2.606, 20.216], [3.45, 9.298, 24.076], [8.716, 6.924, 20.79], [6.947, 4.048, 24.078], [10.332, 3.139, 20.411], [7.085, 1.467, 18.909], [5.134, 3.924, 20.105], [3.45, 0.27, 22.687], [5.338, 1.449, 20.829], [8.697, 6.634, 22.976], [10.453, 8.048, 22.49], [7.065, 6.867, 18.632], [10.444, 9.788, 20.002], [10.45, 9.295, 24.077], [4.972, 8.995, 20.112], [3.451, 5.52, 22.689], [9.546, 7.448, 18.421], [8.747, 1.73, 20.916], [1.699, 6.634, 22.974], [3.777, 0.975, 18.861], [7.848, 8.662, 15.504], [8.814, 10.424, 17.47], [8.7, 8.003, 24.447], [8.699, 10.444, 24.505], [6.886, 3.02, 20.314], [5.195, 6.597, 20.909], [8.549, 4.234, 20.569], [10.45, 2.795, 22.496], [8.001, 8.595, 17.467], [0.036, 7.826, 20.177], [3.995, 1.973, 15.74], [6.078, 9.43, 17.464], [5.201, 1.384, 22.976], [3.451, 8.047, 22.492], [1.699, 5.193, 24.502], [5.199, 5.194, 24.503], [8.264, 9.513, 13.777], [1.699, 1.384, 22.978], [8.701, 2.753, 24.451], [7.544, 9.437, 19.646], [4.197, 0.066, 15.484], [8.696, 5.193, 24.505], [6.948, 5.52, 22.689], [1.675, 6.832, 20.842], [6.953, 8.048, 22.491], [1.699, 8.002, 24.445], [6.952, 0.272, 22.688], [1.7, 10.443, 24.504], [3.501, 7.511, 20.113], [10.448, 4.048, 24.08], [5.592, 2.54, 16.721], [0.074, 4.732, 19.189], [6.291, 9.432, 13.289], [8.701, 1.385, 22.979], [10.447, 5.52, 22.691], [8.273, 1.17, 14.631], [1.234, 4.202, 17.125], [10.161, 1.988, 18.726], [7.489, 4.005, 14.608], [7.22, 4.043, 18.49], [6.201, 8.248, 10.74], [0.393, 2.051, 14.256], [3.487, 4.292, 15.85], [3.95, 6.652, 18.487], [1.266, 2.938, 13.674], [5.078, 4.905, 17.768], [5.148, 8.523, 15.429], [1.614, 10.275, 14.932], [1.568, 0.4, 18.423], [4.019, 2.295, 13.791], [2.117, 1.676, 16.48], [4.189, 9.052, 11.966], [6.673, 6.145, 15.984], [2.943, 4.587, 14.643], [7.81, 2.266, 16.63]]}, "structure_after_r2SCAN": {"cell_angstrom": [10.5, 10.5, 30.0], "elements": "O O O O O O Si O O O O O Si Si O O Si O O Si O O Si Si O O O Si O Si Si O O O O O Si O O O Si O O Si Si Si O Si Si Si Si Si O O Si Si O O O O O Si O O Si O O O O O O O Hf O Hf Hf O Hf Hf Hf O Hf O O O O O O O Hf Hf O Hf Hf O O O O Hf O O O Hf O O O O Hf O O O O O Hf O O O Hf Hf Hf O Hf O O O Hf Hf O O O O O O O O O O Hf Hf O O O Hf O O La O O O O O O O B La La La La O O O O B La", "tags": "11011101000011110100001111110101011001101010001011111001111110011000000121112121222212212121211121221121211211122111211112222122112212222121112211111111111111111111", "positions_angstrom": [[8.05, 5.169, 12.415], [1.774, 3.855, 14.503], [5.738, 10.232, 6.607], [8.701, 7.731, 12.834], [1.992, 2.692, 12.43], [4.06, 1.304, 11.14], [6.43, 6.566, 7.835], [2.398, 5.618, 11.284], [1.25, 0.537, 7.72], [0.655, 1.933, 5.6], [3.642, 8.702, 7.045], [6.142, 5.999, 9.357], [3.606, 2.404, 12.244], [5.278, 7.009, 10.288], [10.07, 1.323, 9.382], [10.165, 10.199, 13.557], [0.728, 7.141, 8.236], [2.265, 2.005, 9.655], [9.621, 7.134, 5.69], [8.644, 1.46, 8.575], [10.139, 5.967, 7.994], [3.02, 0.403, 5.927], [5.814, 9.452, 11.653], [1.987, 7.587, 17.16], [8.614, 0.731, 12.059], [9.35, 2.938, 12.925], [10.536, 6.074, 12.069], [3.736, 5.241, 12.086], [0.461, 9.756, 5.495], [7.413, 1.515, 11.238], [0.999, 1.764, 8.757], [4.869, 6.316, 11.688], [2.16, 6.698, 7.584], [0.885, 7.277, 9.83], [6.885, 2.724, 12.232], [4.944, 6.432, 7.121], [1.363, 0.512, 6.104], [7.771, 2.173, 9.782], [3.258, 7.794, 16.172], [7.773, 0.113, 8.348], [3.274, 0.753, 9.84], [8.379, 9.39, 6.178], [4.214, 3.785, 11.64], [7.14, 9.61, 7.235], [4.124, 10.233, 6.985], [3.674, 7.267, 7.756], [1.003, 8.855, 16.766], [10.28, 2.947, 6.585], [1.264, 6.761, 11.301], [9.191, 6.222, 12.933], [2.676, 9.403, 11.769], [7.926, 3.679, 13.045], [9.49, 5.791, 14.498], [0.056, 8.493, 7.641], [9.87, 8.713, 6.188], [9.575, 1.326, 13.411], [2.384, 0.002, 12.849], [1.838, 8.049, 12.118], [3.583, 5.29, 13.729], [9.223, 4.285, 16.773], [1.36, 6.129, 17.006], [9.252, 5.818, 6.638], [8.962, 2.128, 7.123], [6.335, 0.326, 10.99], [8.46, 5.102, 15.558], [9.746, 4.379, 5.994], [3.961, 7.389, 9.351], [6.796, 8.162, 7.899], [7.65, 5.815, 7.043], [4.055, 0.388, 8.478], [0.745, 3.134, 7.9], [2.433, 9.926, 10.249], [5.208, 6.089, 22.982], [3.001, 3.084, 18.684], [8.9, -0.166, 19.333], [8.711, 4.96, 18.919], [5.207, 2.205, 24.455], [6.733, 7.23, 20.436], [3.458, 3.501, 24.085], [5.566, -0.468, 19.066], [1.708, 2.205, 24.457], [6.959, 8.752, 24.082], [10.458, -0.278, 22.696], [6.958, 2.251, 22.5], [2.197, 8.065, 18.793], [5.21, 7.457, 24.453], [5.208, 9.897, 24.507], [1.665, 1.452, 20.7], [3.456, 2.25, 22.5], [3.644, 2.064, 20.226], [3.458, 8.751, 24.082], [8.733, 6.39, 20.802], [6.956, 3.501, 24.085], [10.343, 2.583, 20.411], [7.1, 0.928, 18.872], [5.22, 3.364, 20.136], [3.458, -0.277, 22.693], [5.38, 0.894, 20.841], [8.706, 6.087, 22.983], [10.461, 7.501, 22.496], [6.996, 6.249, 18.738], [10.469, 9.267, 19.991], [10.458, 8.749, 24.084], [4.992, 8.461, 20.124], [3.459, 4.974, 22.696], [9.512, 6.944, 18.43], [8.758, 1.157, 20.907], [1.708, 6.087, 22.98], [3.817, 0.454, 18.876], [7.735, 8.619, 15.421], [8.862, 9.806, 17.45], [8.708, 7.456, 24.454], [8.708, 9.898, 24.512], [6.962, 2.441, 20.327], [5.179, 6.082, 20.926], [8.579, 3.7, 20.617], [10.459, 2.249, 22.503], [7.897, 7.976, 17.356], [0.008, 7.325, 20.186], [4.053, 1.757, 15.666], [6.02, 8.865, 17.451], [5.209, 0.838, 22.982], [3.459, 7.5, 22.498], [1.708, 4.647, 24.508], [5.208, 4.647, 24.509], [8.316, 9.411, 13.755], [1.708, 0.837, 22.984], [8.709, 2.206, 24.457], [7.516, 8.9, 19.621], [4.197, -0.146, 15.3], [8.704, 4.647, 24.511], [6.956, 4.973, 22.695], [1.656, 6.362, 20.84], [6.962, 7.502, 22.497], [1.708, 7.455, 24.452], [6.96, -0.275, 22.694], [1.709, 9.896, 24.51], [3.476, 7.02, 20.137], [10.457, 3.501, 24.086], [5.65, 2.186, 16.702], [0.13, 4.236, 19.272], [6.396, 9.396, 13.158], [8.71, 0.838, 22.986], [10.456, 4.973, 22.697], [8.42, 1.046, 14.6], [1.375, 3.936, 17.193], [10.117, 1.492, 18.699], [7.625, 3.93, 14.681], [7.345, 3.514, 18.485], [6.253, 8.253, 10.656], [0.537, 1.881, 14.149], [3.653, 4.084, 15.837], [3.745, 5.951, 18.608], [1.393, 2.827, 13.643], [5.154, 4.422, 17.936], [5.198, 8.389, 15.216], [1.619, 10.076, 14.856], [1.594, 0.007, 18.397], [4.164, 2.208, 13.739], [2.195, 1.394, 16.423], [4.26, 9.07, 11.876], [7.458, 6.17, 16.225], [3.062, 4.43, 14.661], [7.91, 1.893, 16.688]]}, "run_times": ["melt and quench of 2 cells with the learned potential PET-MAD, 64 runs (164 atoms): 2,073 to 5,187 s each on 4 vCPUs (AMD EPYC, Intel Xeon).", "r²SCAN relaxation, 127 runs (164 atoms): 141 to 1,256 s each on 16 vCPUs (AMD EPYC, Intel Xeon).", "HSE06 single point, 4 runs (164 atoms): 614 to 1,033 s each on 16 vCPUs (Intel Xeon)."]}